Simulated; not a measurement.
{"property": "core-level binding energies and their shifts (XPS)", "surface": "bare AlN(10-10)", "species": "AlMe3 (trimethylaluminium), after a reaction on the surface. It is split into C2H6Al (bonded to the surface's Al and N) and CH3 (bonded to the surface's Al). Within the adsorbate 1 Al–C bond opened.", "structure_from": "r²SCAN+rVV10 in our DFT code relaxed it, after a search with a learned potential. That search was for the whole adsorbate and met this product on the way, so other products may lie lower, and the barrier to it wasn't calculated. In that functional it lies at -3.50 eV from the clean slab and the free adsorbate.", "series": ["Core levels of the products of the adsorption of the methylaluminium chlorides on bare AlN(10-10), changing the number of Cl", "Core levels of the products of the adsorption of compounds of Al on bare AlN(10-10), changing the ligands", "Core levels of the products of the adsorption of the compounds MMe3 on bare AlN(10-10), changing the central atom M", "Core levels of the products of the adsorption of AlMe3 on the bare nonpolar faces of hexagonal semiconductors, changing the compound", "Core levels of the products of the adsorption of AlMe3 on AlN(10-10), changing how the surface is ended"], "slab": "The slab was cut from the bulk crystal, with 4 bilayers and a bare, relaxed back. The lowest 2 are held. Here its cell has 49 Al, 48 N, 3 C and 9 H in all, on 0.93 nm², which makes 1.08 of the added species per nm².", "definition": "A binding energy is the energy that takes one electron out of that atom's core shell, with the other electrons relaxed and the nuclei held, as in the main line of an X-ray photoelectron spectrum (XPS). It counts from the clean face's vacuum level, with the substrate's own lines held where they are on the clean face, as spectra are aligned in practice. A measured spectrum counts from the sample's Fermi level, and so lies several eV lower, so it's the distances between the lines here, the substrate's included, that compare with one. A shift is this line less the other, so that a positive one is a higher binding energy. Its initial-state part is the change in the depth of the shell's Kohn–Sham level without a hole, and its final-state part is the rest, which is negative where the hole is better screened. Satellites, multiplets and vibrations are left out.", "method": "Plane-wave PAW DFT in VASP 6.6.1, in r²SCAN, HSE06 and PBEsol, all on that one structure, with a cutoff of 450 eV, real-space projectors, Gaussian smearing of 0.05 eV, the Γ point, and the Coulomb kernel cut off across the vacuum. The PAW files are Al_GW, N_GW, C and H. Each energy is the difference of two self-consistent total energies, with and without the hole (ΔSCF). The hole is spherical and has no spin, and the rest of the core is frozen. The runs have no spin. The electron leaves the slab. Our own classical correction turns the thin slab, with a hole in every cell, into a thick solid with one hole. It treats the hole as a charge in a layered dielectric (after Komsa and Pasquarello, Phys. Rev. Lett. 110, 095505, 2013), whose permittivity is the slab's own answer to a field in r²SCAN. With a hole the bands' fillings are held, with few or no empty bands, so VASP's warnings of too few bands and of their order are expected. The energy is minimised until a step gains under 3 meV, or for at most 16 steps (twice, if those still gain over 30), in PBEsol from the ground state's orbitals, and then in each other functional from the last one's. That aims at the state which grows out of the ground state, though where the hole pulls an empty level down, electrons can drift into it. Charges are Bader's, from critic2, and count the hole's own. They're only a rough guide to a shift, since a hole makes its atom's basin swell, and the border between two atoms of one element moves easily. So a species' gain of Bader electrons overstates what the hole draws from the slab, most of all where its atom is bonded to the surface. A bond here is a distance within about 0.4 Å of the sum of two covalent radii. For H that is 0.3 Å, so a line's fragment may be named without an H that bridges to the surface.", "scale": "The calculation gives only differences, so each functional is made to match one measured line of each element, which no shift depends on: Al 2p3/2 at 72.7 eV from the Fermi level in aluminium (as given by Preobrajenski et al., 2021), with HSE06 made to match r²SCAN on AlCl3 gas instead; C 1s at 290.84 eV in CH4 gas (as given by Wang and Chong, 2025); N 1s at 405.52 eV in NH3 gas (as given by Jana and Herbert, 2023). ", "known_errors": "Our lab check was on OH, water and small molecules on oxides, half of them on TiO₂. r²SCAN missed 14 measured shifts between two lines of one element in one sample by 0.30 eV on average, or 11% of their mean size (HSE06 by 0.31 eV and PBEsol by 0.29 eV), and by 1.1 at most, and had the right sign in 14 of the 14 of 0.2 eV or more. It missed 4 distances between lines of unlike elements by 0.34 eV on average, or 0.16% (HSE06 by 0.26 eV and PBEsol by 0.53 eV), and by 0.5 at most. That met our own marks. It had no case like this one, with such a species on this sort of substrate, so these values' errors may be larger. The scale of Al is set in a metallic crystal, and carries over to other materials less well. On such scales r²SCAN's binding energies of gases were off from measurements by -0.1 to +0.1 eV for Sn, -1.2 to -0.3 eV for Ti, -1.1 to -0.3 eV for Cr, +0.3 to +0.4 eV for Fe and +0.2 to +0.9 eV for Co (at most 0.3%), and no other element was tested. A distance between such a line and another element's has that error too, and shifts between like compounds should be surer. On the molecules by which we chose the PAW files, r²SCAN's shifts differed on average from those of all-electron PySCF, whose whole core relaxes, by 0.15 eV for Al (6%; 6 molecules; 0.09 eV in the final-state part alone), 0.05 eV for C (1%; 10 molecules; 0.03 eV in the final-state part alone) and 0.04 eV for N (1%; 8 molecules; 0.02 eV in the final-state part alone). In tests on a few insulators and semiconductors, a line moved by 0.03 eV on average and 0.16 at most with the holes twice as far apart, at the same coverage (21 holes, in PBEsol); by 0.03 eV on average and 0.10 at most with a thicker slab (9 holes, in PBEsol); by 0.01 eV on average and 0.08 at most with a finer k-mesh (15 holes, in PBEsol); by 0.03 eV on average and 0.13 at most with a cutoff of 600 eV and exact projectors (9 holes, in r²SCAN). Between our thin slabs of one compound, the distance of the substrate's own lines from each other varies by up to about 0.4 eV (0.7 in SrTiO₃). No shift of a surface species from a free molecule was checked against measurements, and such a one also has the error of the face's vacuum level. The lines are for this coverage, and include the field of the species in the other cells. In three PBEsol tests outside metals, a quarter of the coverage moved a line by 0.14 to 0.37 eV, or 14 to 27% of the species' change to the vacuum level. A line also depends on its structure: bonds 0.02 Å shorter moved one molecule's Hf 4f by 0.22 eV.", "substrate": {"about": "Its own lines are of a hole on one atom near the clean slab's middle, which is only 4 Å under its outermost atoms, moved by their initial-state shifts to the mean of that element's atoms there.", "binding_energy_eV": {"Al 2p3/2": {"r²SCAN": 77.53, "HSE06": 77.4, "PBEsol": 77.48}, "N 1s": {"r²SCAN": 401.11, "HSE06": 401.12, "PBEsol": 401.35}}, "electronic_permittivity_in_the_slab's_middle_in_r²SCAN": 4.4, "change_of_the_vacuum_level_from_the_clean_face's_in_r²SCAN_eV": 0.0}, "lines": [{"line": "Al 2p3/2", "atom": "Al1", "which_is": "Al in C2H6Al, bonded to 2 C, and to 2 N of the surface", "atoms_like_it_with_itself": 1, "bond_lengths_ang": {"C": [1.95, 2.18], "surface N": [1.92, 1.99]}, "height_over_the_clean_face's_outermost_heavy_atom_ang": 1.4, "binding_energy_eV": {"r²SCAN": 78.57, "HSE06": 78.49, "PBEsol": 78.46}, "shifts": [{"from": "the substrate's own line", "eV": {"r²SCAN": 1.04, "HSE06": 1.09, "PBEsol": 0.98}, "initial-state_part_in_r²SCAN_eV": 0.86, "final-state_part_in_r²SCAN_eV": 0.18}, {"from": "free AlMe3's Al bonded to 3 C", "eV": {"r²SCAN": -0.77, "HSE06": -0.81, "PBEsol": -0.85}, "initial-state_part_in_r²SCAN_eV": 0.91, "final-state_part_in_r²SCAN_eV": -1.68}], "in_r²SCAN": {"bader_charge_without_and_with_the_hole_e": [2.33, 2.38], "species'_gain_of_bader_electrons_with_the_hole": 0.42, "correction_for_the_hole's_images_already_included_eV": 3.58}}, {"line": "C 1s", "atom": "C2", "which_is": "C in CH3, bonded to 3 H, and to Al of the surface", "atoms_like_it_with_itself": 1, "bond_lengths_ang": {"H": [1.09, 1.1, 1.1], "surface Al": [1.99]}, "height_over_the_clean_face's_outermost_heavy_atom_ang": 2.0, "binding_energy_eV": {"r²SCAN": 287.76, "HSE06": 287.76, "PBEsol": 287.89}, "shifts": [{"from": "free AlMe3's C bonded to 3 H and Al", "eV": {"r²SCAN": -1.69, "HSE06": -1.72, "PBEsol": -1.65}, "initial-state_part_in_r²SCAN_eV": -0.27, "final-state_part_in_r²SCAN_eV": -1.42}], "in_r²SCAN": {"bader_charge_without_and_with_the_hole_e": [-0.62, -1.35], "species'_gain_of_bader_electrons_with_the_hole": 0.18, "correction_for_the_hole's_images_already_included_eV": 3.69}}, {"line": "C 1s", "atom": "C3", "which_is": "C in C2H6Al, bonded to 3 H and Al, and to Al of the surface", "atoms_like_it_with_itself": 1, "bond_lengths_ang": {"H": [1.09, 1.1, 1.11], "Al": [2.18], "surface Al": [2.11]}, "height_over_the_clean_face's_outermost_heavy_atom_ang": 2.1, "binding_energy_eV": {"r²SCAN": 288.97, "HSE06": 288.96, "PBEsol": 289.05}, "shifts": [{"from": "free AlMe3's C bonded to 3 H and Al", "eV": {"r²SCAN": -0.48, "HSE06": -0.52, "PBEsol": -0.49}, "initial-state_part_in_r²SCAN_eV": 1.02, "final-state_part_in_r²SCAN_eV": -1.5}], "in_r²SCAN": {"bader_charge_without_and_with_the_hole_e": [-0.96, -1.48], "species'_gain_of_bader_electrons_with_the_hole": 0.17, "correction_for_the_hole's_images_already_included_eV": 3.69}}, {"line": "C 1s", "atom": "C4", "which_is": "C in C2H6Al, bonded to 3 H and Al", "atoms_like_it_with_itself": 1, "bond_lengths_ang": {"H": [1.09, 1.09, 1.1], "Al": [1.95]}, "height_over_the_clean_face's_outermost_heavy_atom_ang": 2.9, "binding_energy_eV": {"r²SCAN": 288.66, "HSE06": 288.68, "PBEsol": 288.74}, "shifts": [{"from": "free AlMe3's C bonded to 3 H and Al", "eV": {"r²SCAN": -0.79, "HSE06": -0.8, "PBEsol": -0.8}, "initial-state_part_in_r²SCAN_eV": 0.4, "final-state_part_in_r²SCAN_eV": -1.19}], "in_r²SCAN": {"bader_charge_without_and_with_the_hole_e": [-0.7, -1.37], "species'_gain_of_bader_electrons_with_the_hole": 0.14, "correction_for_the_hole's_images_already_included_eV": 3.9}}, {"line": "Al 2p3/2", "atom": "Al5", "which_is": "surface Al bonded to 3 N, and to C of the species", "atoms_like_it_with_itself": 1, "bond_lengths_ang": {"N": [1.89, 1.92, 1.93], "species C": [1.99]}, "height_over_the_clean_face's_outermost_heavy_atom_ang": 0.1, "binding_energy_eV": {"r²SCAN": 77.45, "HSE06": 77.34, "PBEsol": 77.41}, "shifts": [{"from": "the substrate's own line", "eV": {"r²SCAN": -0.08, "HSE06": -0.06, "PBEsol": -0.07}, "initial-state_part_in_r²SCAN_eV": -0.21, "final-state_part_in_r²SCAN_eV": 0.13}], "in_r²SCAN": {"bader_charge_without_and_with_the_hole_e": [2.37, 2.55], "correction_for_the_hole's_images_already_included_eV": 3.42}}, {"line": "Al 2p3/2", "atom": "Al6", "which_is": "surface Al bonded to 3 N, and to C of the species", "atoms_like_it_with_itself": 1, "bond_lengths_ang": {"N": [1.85, 1.88, 1.89], "species C": [2.11]}, "height_over_the_clean_face's_outermost_heavy_atom_ang": 0.0, "binding_energy_eV": {"r²SCAN": 78.31, "HSE06": 78.21, "PBEsol": 78.21}, "shifts": [{"from": "the substrate's own line", "eV": {"r²SCAN": 0.78, "HSE06": 0.81, "PBEsol": 0.73}, "initial-state_part_in_r²SCAN_eV": 0.68, "final-state_part_in_r²SCAN_eV": 0.1}], "in_r²SCAN": {"bader_charge_without_and_with_the_hole_e": [2.39, 2.61], "correction_for_the_hole's_images_already_included_eV": 3.39}}, {"line": "N 1s", "atom": "N7", "which_is": "surface N bonded to 3 Al, and to Al of the species", "atoms_like_it_with_itself": 2, "bond_lengths_ang": {"Al": [1.85, 1.87, 1.89], "species Al": [1.92]}, "height_over_the_clean_face's_outermost_heavy_atom_ang": 0.0, "binding_energy_eV": {"r²SCAN": 400.98, "HSE06": 401.01, "PBEsol": 401.22}, "shifts": [{"from": "the substrate's own line", "eV": {"r²SCAN": -0.13, "HSE06": -0.11, "PBEsol": -0.13}, "initial-state_part_in_r²SCAN_eV": -0.29, "final-state_part_in_r²SCAN_eV": 0.16}], "in_r²SCAN": {"bader_charge_without_and_with_the_hole_e": [-2.41, -1.77], "range_of_the_like_atoms'_initial-state_shifts_from_this_one_eV": [0.0, 0.23], "correction_for_the_hole's_images_already_included_eV": 3.39}}], "agreement_of_the_functionals": {"shifts_whose_sign_they_agree_on": 7, "shifts_whose_sign_they_disagree_on": 0, "other_shifts_within_0.1_eV_of_zero_in_one_or_more": 1, "their_mean_span": "0.05 eV, or 7% of the shifts' mean size"}, "clean_face's_top_atoms'_binding_energies_in_r²SCAN_eV": ["N bonded to 3 Al, 0.0 Å deep: 400.17", "Al bonded to 3 N, 0.2 Å deep: 78.31", "Al bonded to 4 N, 0.8 Å deep: 77.14", "N bonded to 4 Al, 0.8 Å deep: 401.69"], "structure": {"about": "In Å, with z along the outward normal. The atoms with lines are numbered, and the rest of the species and the slab's nearest atoms follow.", "cell_ang": [[10.556, 0.0, 0.0], [-4.685, 8.773, 0.0], [0.0, 0.0, 23.0]], "atoms": ["Al1 0.00 0.00 0.00", "C2 3.02 -1.10 0.61", "C3 0.04 -2.08 0.66", "C4 -0.53 1.09 1.52", "Al5 2.44 -0.82 -1.28", "Al6 -0.33 -2.17 -1.41", "N7 -1.19 -0.49 -1.43", "H 2.56 -0.44 1.35", "H 4.10 -0.90 0.66", "H 2.92 -2.14 0.95", "H 0.74 -1.79 1.45", "H 0.42 -3.10 0.44", "H -0.94 -2.20 1.14", "H 0.31 1.26 2.21", "H -0.88 2.08 1.22", "H -1.33 0.64 2.11", "Al -0.16 0.69 -2.41", "N 1.31 -2.03 -2.26", "Al -2.88 -0.79 -2.17", "N -1.43 -3.48 -2.19", "N 4.03 -0.57 -2.28", "N 1.33 0.76 -1.28", "N -9.47 -4.96 -1.41", "N -6.73 -3.50 -1.45", "N -6.92 -6.42 -2.30", "Al 5.04 0.78 -1.60", "Al 2.53 2.05 -2.09", "Al -5.63 -2.24 -2.18", "Al -8.38 -3.70 -2.19", "Al 1.03 -1.52 -4.06", "N -9.66 -7.90 -2.24", "N -2.61 -1.29 -4.03", "Al -1.72 -2.96 -4.05", "N 0.12 0.15 -4.14", "Al -11.13 -5.19 -2.14", "Al 3.72 -0.05 -4.07", "Al -3.16 -3.60 -1.59", "N -3.97 -2.04 -1.41", "Al -8.64 -6.50 -1.64", "Al -5.92 -5.04 -1.63"]}, "run_times": ["the ground state of a slab in VASP, in PBEsol and then r²SCAN and then HSE06, with its answer to a field (109 atoms): 523 s on 16 vCPUs (AMD EPYC).", "a core hole of a slab in VASP, in PBEsol and then r²SCAN and then HSE06, 7 runs (109 atoms): 243 to 455 s each on 16 vCPUs (AMD EPYC, Intel Xeon)."]}